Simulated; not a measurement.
{"material": "amorphous In₃₇Sn₃₄Zn₂₉ oxide", "nominal_atomic_percent": {"In": 14.65, "O": 60.4, "Sn": 13.47, "Zn": 11.49}, "how_its_cells_were_made": "The learned potential PET-MAD-S 1.6 cooled 6 melts of about 96 atoms (starting temperature 3600 to 4000 K) at 79 to 240 K/ps, with its pressure corrected to DFT's, to 45% of their starting temperature, and then to 300 K in a few ps. VASP, in r²SCAN+rVV10 without spin, then relaxed each glass's atoms and volume at 0 K. Springs kept the hot anions from pairing. So fast a quench leaves more disorder than a real glass has, and the composition may really crystallise or unmix.", "cell": "Number 4 of 6. One cell's values scatter about the glass's.", "atoms_in_the_cell": {"In": 14, "O": 58, "Sn": 13, "Zn": 11}, "structure": {"method": "A learned potential's quench, last relaxed in r²SCAN+rVV10 by our DFT code.", "cubic_cell_side_angstrom": 10.679, "positions_angstrom": {"In": [[3.24, 6.49, 3.55], [8.26, 7.81, 1.05], [0.0, 0.67, 5.21], [2.82, 5.26, 10.57], [3.23, 1.0, 6.18], [4.66, 9.69, 8.62], [6.21, 2.64, 4.13], [8.53, 3.18, 7.05], [7.87, 0.22, 10.07], [6.32, 6.04, 6.02], [5.59, 2.86, 9.53], [5.13, 8.91, 5.34], [2.87, 3.38, 2.32], [8.28, 5.13, 9.67]], "O": [[9.34, 10.33, 8.58], [8.28, 6.28, 5.06], [6.74, 9.99, 8.57], [1.59, 10.61, 6.96], [1.01, 6.53, 3.09], [6.3, 4.68, 10.31], [6.67, 8.03, 6.63], [2.06, 10.21, 10.01], [3.72, 3.19, 10.6], [1.67, 7.24, 0.08], [7.71, 5.12, 7.52], [9.5, 1.1, 0.54], [4.94, 2.23, 5.82], [3.87, 5.2, 1.84], [7.11, 9.65, 0.93], [6.68, 1.76, 0.25], [9.83, 0.8, 3.37], [1.43, 9.69, 2.16], [0.14, 9.1, 5.16], [7.04, 2.2, 8.12], [3.63, 8.06, 2.24], [7.06, 4.02, 2.57], [8.98, 6.33, 2.39], [1.91, 1.41, 4.48], [4.89, 7.01, 4.66], [4.48, 5.28, 7.06], [1.83, 5.08, 8.61], [9.74, 3.69, 8.79], [2.54, 2.97, 6.82], [2.01, 1.58, 1.55], [4.32, 2.0, 3.04], [10.62, 4.78, 6.35], [9.5, 7.7, 7.81], [5.54, 4.54, 4.68], [3.13, 9.72, 4.71], [8.04, 10.57, 5.88], [4.26, 1.08, 9.06], [7.17, 1.29, 2.9], [9.11, 9.01, 2.75], [4.58, 8.72, 10.47], [1.43, 7.88, 8.06], [4.93, 10.53, 6.65], [7.62, 7.17, 9.8], [6.26, 7.02, 1.49], [1.35, 4.2, 0.96], [10.04, 6.14, 10.44], [10.37, 1.97, 6.83], [4.05, 6.4, 9.42], [2.64, 4.43, 4.22], [2.14, 6.75, 5.72], [1.14, 2.09, 9.27], [10.32, 4.21, 3.38], [4.12, 10.49, 1.58], [9.18, 3.91, 0.79], [8.06, 3.22, 5.04], [3.73, 8.36, 7.18], [9.97, 8.95, 0.22], [6.08, 9.54, 3.59]], "Sn": [[3.0, 6.51, 7.71], [0.07, 7.75, 9.49], [2.68, 8.84, 0.64], [8.15, 9.15, 7.37], [8.45, 4.8, 3.79], [2.81, 0.33, 3.07], [3.92, 3.96, 5.71], [10.54, 5.32, 1.63], [0.83, 3.57, 7.71], [5.48, 8.83, 1.83], [2.74, 1.42, 10.32], [1.83, 8.74, 6.17], [10.25, 10.38, 1.76]], "Zn": [[10.41, 7.9, 3.66], [5.83, 5.12, 1.58], [5.62, 1.1, 1.72], [10.41, 2.78, 10.51], [7.92, 10.36, 3.81], [0.83, 5.15, 4.69], [6.51, 0.87, 6.88], [8.1, 2.49, 1.59], [0.3, 0.52, 8.31], [9.28, 6.13, 6.75], [5.78, 6.84, 10.01]]}}, "density": {"method": "The volume that VASP's r²SCAN+rVV10 gave after the learned potential's quench.", "known_error": "It was 4% from the measured density (root mean square) in 45 oxide glasses and dense films.", "g_per_cm3": 6.54}, "thermal_conductivity": {"method": "Calculated by the harmonic theory of Allen and Feldman, in r²SCAN+rVV10 without spin, by our plane-wave PAW DFT code. That relaxed the cell's atoms again at its volume, to 0.003 eV/Å, and found its force constants by perturbation theory, at 500 eV and Γ. They were interpolated to 4×4×4 wavevectors, with the long-ranged forces of the Born charges. A mode's diffusivity sums its couplings to the others by the heat flux, and we gave that sum's delta function a Gaussian's standard deviation of 1 meV, which is four spacings of the lower half of the modes. The modes have Bose–Einstein statistics, and the structure is frozen at every temperature. Anharmonicity, the long free paths of sound waves, any electrons' heat and a film's interfaces are left out.", "known_error": "It usually reads low, and it failed its check on films. For about 55 bulk oxide glasses at room temperature, it gave a median 0.8 of the measured value, and 0.65 to 1.1 for eight in ten. About a quarter of those were measured as diffusivities, which we multiplied by our own heat capacities. For 19 oxide and nitride films the median was 0.8 too, but that range was 0.5 to 1.6, and it predicted the changes between one laboratory's films no better than assuming none. In–Zn and In–Ga–Zn oxides read 0.45 to 0.75, and no oxide of Hf or Zr could be checked. Other temperatures are nearly unchecked, and the cold values can be much lower still, as Si₃N₄'s was at 100 K.", "at_300_k_w_per_m_k": 0.792, "along_x_y_and_z_at_300_k_w_per_m_k": [0.799, 0.788, 0.789], "by_temperature_w_per_m_k": {"100 K": 0.447, "150 K": 0.586, "200 K": 0.681, "250 K": 0.747, "300 K": 0.792, "400 K": 0.847, "500 K": 0.876, "600 K": 0.894}}, "dielectric_response": {"method": "Perturbation theory in r²SCAN+rVV10 by our DFT code, on a shifted 2×2×2 mesh, with the ions' part from the harmonic modes at Γ. One soft mode can dominate that part in a cell.", "known_error": "These weren't themselves checked against measurements. In 356 oxide cells both constants were a median 2% above those of a method in VASP, whose static constant erred by about 25% against measured oxides. That one was 1.6 to 1.8 times too high for five of nine films with much La or Zr, and only 0.4 to 0.6 of the four highest measured constants, those of Nb₂O₅, SrTa₂O₆, LaLuO₃ and a bismuth borate.", "electronic_dielectric_constant": 4.39, "static_dielectric_constant": 15.4, "mean_born_charges_e": {"In": 3.31, "O": -2.1, "Sn": 3.95, "Zn": 2.19}}, "notes_on_the_results": {"remarks": ["1 of the 6 melts showed Bragg peaks at first, and ended amorphous only when cooled again, faster."]}, "run_times": ["r²SCAN+rVV10 relaxation, perturbation theory with a field and Allen–Feldman sums in our DFT code (96 atoms): 550 s on 16 vCPUs (AMD EPYC)."]}